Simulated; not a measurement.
{"material": "amorphous Si₅₇K₃₀P₁₃ oxide", "nominal_atomic_percent": {"K": 11.47, "O": 61.76, "P": 4.97, "Si": 21.8}, "how_its_cells_were_made": "The learned potential PET-MAD-S 1.6 cooled 6 melts of about 98 atoms (starting temperature 4100 to 4400 K) at 89 to 96 K/ps, with its pressure corrected to DFT's, to 45% of their starting temperature, and then to 300 K in a few ps. VASP, in r²SCAN+rVV10 without spin, then relaxed each glass's atoms and volume at 0 K. Springs kept the hot anions from pairing. So fast a quench leaves more disorder than a real glass has, and the composition may really crystallise or unmix.", "cell": "Number 6 of 6. One cell's values scatter about the glass's.", "atoms_in_the_cell": {"K": 11, "O": 60, "P": 5, "Si": 21}, "structure": {"method": "A learned potential's quench, last relaxed in r²SCAN+rVV10 by our DFT code.", "cubic_cell_side_angstrom": 11.228, "positions_angstrom": {"K": [[9.69, 8.02, 4.29], [10.04, 6.84, 8.3], [3.73, 8.81, 0.63], [1.8, 3.75, 7.49], [5.24, 1.28, 6.18], [7.7, 10.92, 9.74], [10.22, 10.48, 7.17], [2.76, 7.96, 8.71], [3.94, 4.64, 0.22], [7.73, 2.53, 7.42], [6.02, 8.28, 6.26]], "O": [[7.08, 4.53, 0.13], [7.06, 8.53, 0.0], [6.84, 4.46, 5.69], [0.89, 2.65, 1.26], [8.08, 0.1, 1.18], [9.03, 2.1, 4.39], [9.22, 4.67, 4.97], [11.02, 6.75, 2.06], [10.36, 5.11, 0.05], [4.02, 1.53, 10.85], [9.48, 1.28, 8.7], [5.49, 1.13, 8.82], [2.64, 7.89, 5.34], [2.64, 1.01, 6.33], [3.81, 0.91, 4.01], [4.86, 6.05, 6.87], [0.72, 6.4, 4.42], [2.02, 2.76, 3.68], [10.45, 0.64, 1.78], [6.68, 8.68, 8.75], [0.74, 1.28, 7.89], [2.78, 5.23, 5.46], [7.54, 6.26, 4.07], [8.0, 0.14, 5.91], [4.3, 10.39, 9.96], [4.49, 3.75, 6.87], [0.28, 1.02, 10.53], [10.3, 9.55, 1.02], [4.03, 9.47, 3.49], [6.01, 4.74, 2.39], [4.01, 2.48, 2.0], [8.48, 3.97, 2.5], [8.71, 4.29, 9.41], [1.77, 10.21, 7.67], [2.27, 7.57, 2.72], [10.89, 3.71, 3.35], [1.78, 10.04, 3.84], [1.21, 9.09, 10.95], [1.04, 6.56, 7.07], [10.24, 9.72, 9.7], [5.16, 7.19, 10.24], [2.92, 0.07, 1.74], [6.75, 2.36, 1.4], [4.93, 6.07, 4.35], [2.95, 0.99, 8.8], [6.13, 4.54, 8.84], [6.19, 7.37, 2.24], [7.0, 0.75, 3.51], [1.7, 4.97, 2.28], [11.1, 3.31, 9.36], [9.68, 2.64, 0.21], [4.48, 3.54, 4.44], [8.25, 9.12, 2.31], [7.57, 6.59, 9.76], [10.48, 7.57, 10.81], [9.36, 10.77, 3.64], [5.43, 0.21, 1.44], [3.49, 5.04, 9.05], [8.31, 6.51, 6.39], [8.56, 6.72, 1.25]], "P": [[7.91, 5.46, 5.41], [6.5, 7.78, 9.92], [4.3, 0.59, 9.55], [2.07, 0.43, 7.57], [10.96, 9.13, 10.86]], "Si": [[4.69, 4.89, 8.05], [10.09, 6.54, 0.75], [7.14, 3.89, 1.61], [1.14, 6.38, 2.86], [7.29, 4.98, 9.83], [6.1, 6.1, 3.27], [9.95, 3.84, 10.37], [6.86, 0.83, 1.91], [9.34, 10.55, 1.97], [4.43, 4.9, 5.57], [4.09, 1.08, 1.16], [7.52, 7.98, 1.48], [1.06, 3.49, 2.62], [10.94, 1.66, 0.68], [10.94, 1.63, 9.12], [1.79, 6.49, 5.71], [9.36, 3.53, 3.78], [3.62, 2.51, 3.61], [3.11, 10.86, 3.3], [2.66, 8.63, 3.92], [8.36, 0.58, 4.45]]}}, "density": {"method": "The volume that VASP's r²SCAN+rVV10 gave after the learned potential's quench.", "known_error": "It was 4% from the measured density (root mean square) in 45 oxide glasses and dense films.", "g_per_cm3": 2.5}, "thermal_conductivity": {"method": "Calculated by the harmonic theory of Allen and Feldman, in r²SCAN+rVV10 without spin, by our plane-wave PAW DFT code. That relaxed the cell's atoms again at its volume, to 0.003 eV/Å, and found its force constants by perturbation theory, at 500 eV and Γ. They were interpolated to 4×4×4 wavevectors, with the long-ranged forces of the Born charges. A mode's diffusivity sums its couplings to the others by the heat flux, and we gave that sum's delta function a Gaussian's standard deviation of 1.4 meV, which is four spacings of the lower half of the modes. The modes have Bose–Einstein statistics, and the structure is frozen at every temperature. Anharmonicity, the long free paths of sound waves, any electrons' heat and a film's interfaces are left out.", "known_error": "It usually reads low, and it failed its check on films. For about 55 bulk oxide glasses at room temperature, it gave a median 0.8 of the measured value, and 0.65 to 1.1 for eight in ten. About a quarter of those were measured as diffusivities, which we multiplied by our own heat capacities. For 19 oxide and nitride films the median was 0.8 too, but that range was 0.5 to 1.6, and it predicted the changes between one laboratory's films no better than assuming none. In–Zn and In–Ga–Zn oxides read 0.45 to 0.75, and no oxide of Hf or Zr could be checked. Other temperatures are nearly unchecked, and the cold values can be much lower still, as Si₃N₄'s was at 100 K.", "at_300_k_w_per_m_k": 0.631, "along_x_y_and_z_at_300_k_w_per_m_k": [0.584, 0.737, 0.571], "by_temperature_w_per_m_k": {"100 K": 0.36, "150 K": 0.465, "200 K": 0.537, "250 K": 0.59, "300 K": 0.631, "400 K": 0.688, "500 K": 0.724, "600 K": 0.749}}, "dielectric_response": {"method": "Perturbation theory in r²SCAN+rVV10 by our DFT code, on a shifted 2×2×2 mesh, with the ions' part from the harmonic modes at Γ. One soft mode can dominate that part in a cell.", "known_error": "These weren't themselves checked against measurements. In 356 oxide cells both constants were a median 2% above those of a method in VASP, whose static constant erred by about 25% against measured oxides. That one was 1.6 to 1.8 times too high for five of nine films with much La or Zr, and only 0.4 to 0.6 of the four highest measured constants, those of Nb₂O₅, SrTa₂O₆, LaLuO₃ and a bismuth borate.", "electronic_dielectric_constant": 2.29, "static_dielectric_constant": 5.97, "mean_born_charges_e": {"K": 1.2, "O": -1.59, "P": 3.22, "Si": 3.14}}, "run_times": ["r²SCAN+rVV10 relaxation, perturbation theory with a field and Allen–Feldman sums in our DFT code (97 atoms): 440 s on 16 vCPUs (AMD EPYC)."]}